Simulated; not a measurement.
{"series": "Al0.67Sc0.33N with n Ga on cation sites, in a cell of 48 formula units, as a film at 0% strain", "what_changes": "the number n", "about": "These values are gathered from the members' own records, and the series may have further members that aren't given here. A pair of members is compared in the methods that have both. The methods disagree on it if two put it in opposite orders, each by more than any stated margin, and it's otherwise too close to tell if one is within that margin. Signs are counted likewise. A percentage is null where the mean size is within the margin. Agreement between methods doesn't show that they're right.", "quantities": [{"quantity": "the wurtzite phase's gap, in eV", "methods_and_checks": ["DFT, from structures that the learned potential PET-MAD proposed. Each semilocal functional has its own relaxations, and any other method is a single point on those of r²SCAN+rVV10. A film is a bulk cell, strained from its own composition's stress-free wurtzite phase. The gap counts a defect's level. The nearest checks against measurements follow. The HSE06 gap, against AlScN, AlBN, AlYN and ZnMgO films: 12% off on 13 values (mark 10%); the changes are 39% off; 7 of 8 go the right way. This missed our marks."], "members": [{"member": "n = 0 (Al32Sc16N48)", "r²SCAN+rVV10": 3.7, "r²SCAN": 3.75, "PBEsol": 3.19, "LDA": 3.14, "HSE06": 4.58}, {"member": "n = 4 (Al28Sc16Ga4N48)", "r²SCAN+rVV10": 3.71, "r²SCAN": 3.76, "PBEsol": 3.22, "LDA": 3.17, "HSE06": 4.58}, {"member": "n = 8 (Al24Sc16Ga8N48)", "r²SCAN+rVV10": 3.7, "r²SCAN": 3.74, "PBEsol": 3.23, "LDA": 3.19, "HSE06": 4.58}], "agreement": {"margin": 0.03, "all methods": {"on_each_member's_sign": {"agree": 3, "disagree": 0}, "on_each_pair's_order": {"agree": 0, "disagree": 0, "too_close_to_tell": 3}}, "r²SCAN against r²SCAN+rVV10": {"on_each_member's_sign": {"agree": 3, "disagree": 0}, "on_each_pair's_order": {"agree": 0, "disagree": 0, "too_close_to_tell": 3}, "mean_difference": 0.0467, "mean_absolute_difference_as_percent_of_the_mean_size": 1.3, "mean_absolute_difference_in_changes_between_members_as_percent_of_their_mean_size": null}, "PBEsol against r²SCAN+rVV10": {"on_each_member's_sign": {"agree": 3, "disagree": 0}, "on_each_pair's_order": {"agree": 0, "disagree": 0, "too_close_to_tell": 3}, "mean_difference": -0.49, "mean_absolute_difference_as_percent_of_the_mean_size": 13.2, "mean_absolute_difference_in_changes_between_members_as_percent_of_their_mean_size": null}, "LDA against r²SCAN+rVV10": {"on_each_member's_sign": {"agree": 3, "disagree": 0}, "on_each_pair's_order": {"agree": 0, "disagree": 0, "too_close_to_tell": 3}, "mean_difference": -0.537, "mean_absolute_difference_as_percent_of_the_mean_size": 14.5, "mean_absolute_difference_in_changes_between_members_as_percent_of_their_mean_size": null}, "HSE06 against r²SCAN+rVV10": {"on_each_member's_sign": {"agree": 3, "disagree": 0}, "on_each_pair's_order": {"agree": 0, "disagree": 0, "too_close_to_tell": 3}, "mean_difference": 0.877, "mean_absolute_difference_as_percent_of_the_mean_size": 23.7, "mean_absolute_difference_in_changes_between_members_as_percent_of_their_mean_size": null}}}, {"quantity": "the barrier to uniform reversal by the layered hexagonal structure, in meV per formula unit", "methods_and_checks": ["DFT, from structures that the learned potential PET-MAD proposed. Each semilocal functional has its own relaxations, and any other method is a single point on those of r²SCAN+rVV10. A film is a bulk cell, strained from its own composition's stress-free wurtzite phase. A barrier is its top over the starting state, so it leaves out the larger climb from any lower structure on the way. Barriers have no measured values. The nearest checks against measurements follow, for r²SCAN+rVV10. The steepest slope of a uniform reversal's energy against its polarisation, in stress-free cells, against alloy films' coercive fields: 4.0 times as large on 9 values (mark 50%). This missed our marks. In clamped AlScN it's 6 times. Films switch by nuclei and moving walls. That slope's relative changes, against those of coercive fields: the changes are 39% off; 12 of 14 go the right way. This met our marks."], "members": [{"member": "n = 0 (Al32Sc16N48)", "r²SCAN+rVV10": 228.8, "r²SCAN": 240.8, "PBEsol": 185.4, "LDA": 176.7, "HSE06": 227.4}, {"member": "n = 4 (Al28Sc16Ga4N48)", "r²SCAN+rVV10": 244.8, "r²SCAN": 256.0, "PBEsol": 205.7, "LDA": 198.8, "HSE06": 245.2}, {"member": "n = 8 (Al24Sc16Ga8N48)", "r²SCAN+rVV10": 266.5, "r²SCAN": 276.8, "PBEsol": 230.5, "LDA": 226.5, "HSE06": 268.1}], "agreement": {"margin": 2.0, "all methods": {"on_each_member's_sign": {"agree": 3, "disagree": 0}, "on_each_pair's_order": {"agree": 3, "disagree": 0}}, "r²SCAN against r²SCAN+rVV10": {"on_each_member's_sign": {"agree": 3, "disagree": 0}, "on_each_pair's_order": {"agree": 3, "disagree": 0}, "mean_difference": 11.2, "mean_absolute_difference_as_percent_of_the_mean_size": 4.5, "mean_absolute_difference_in_changes_between_members_as_percent_of_their_mean_size": 4.5}, "PBEsol against r²SCAN+rVV10": {"on_each_member's_sign": {"agree": 3, "disagree": 0}, "on_each_pair's_order": {"agree": 3, "disagree": 0}, "mean_difference": -39.5, "mean_absolute_difference_as_percent_of_the_mean_size": 16.0, "mean_absolute_difference_in_changes_between_members_as_percent_of_their_mean_size": 19.6}, "LDA against r²SCAN+rVV10": {"on_each_member's_sign": {"agree": 3, "disagree": 0}, "on_each_pair's_order": {"agree": 3, "disagree": 0}, "mean_difference": -46.0, "mean_absolute_difference_as_percent_of_the_mean_size": 18.7, "mean_absolute_difference_in_changes_between_members_as_percent_of_their_mean_size": 32.1}, "HSE06 against r²SCAN+rVV10": {"on_each_member's_sign": {"agree": 3, "disagree": 0}, "on_each_pair's_order": {"agree": 3, "disagree": 0}, "mean_difference": 0.2, "mean_absolute_difference_as_percent_of_the_mean_size": 0.5, "mean_absolute_difference_in_changes_between_members_as_percent_of_their_mean_size": 8.0}}}, {"quantity": "the barrier on the lowest free path found, in meV per formula unit", "methods_and_checks": ["DFT, from structures that the learned potential PET-MAD proposed. Each semilocal functional has its own relaxations, and any other method is a single point on those of r²SCAN+rVV10. A film is a bulk cell, strained from its own composition's stress-free wurtzite phase. A barrier is its top over the starting state, so it leaves out the larger climb from any lower structure on the way. On a free path the rows of atoms needn't reverse in step, so its barrier depends on the cell's size. The main method is r²SCAN+rVV10. The other methods have only the saddle that is highest in the main one. Barriers have no measured values. The nearest checks against measurements follow, for r²SCAN+rVV10. The steepest slope of a uniform reversal's energy against its polarisation, in stress-free cells, against alloy films' coercive fields: 4.0 times as large on 9 values (mark 50%). This missed our marks. In clamped AlScN it's 6 times. Films switch by nuclei and moving walls. That slope's relative changes, against those of coercive fields: the changes are 39% off; 12 of 14 go the right way. This met our marks."], "members": [{"member": "n = 0 (Al32Sc16N48)", "r²SCAN+rVV10": 61.9, "r²SCAN": 59.3, "PBEsol": 59.9, "LDA": 61.2, "HSE06": 58.3}, {"member": "n = 4 (Al28Sc16Ga4N48)", "r²SCAN+rVV10": 67.6, "r²SCAN": 64.9, "PBEsol": 65.0, "LDA": 66.5, "HSE06": 63.9}, {"member": "n = 8 (Al24Sc16Ga8N48)", "r²SCAN+rVV10": 72.5, "r²SCAN": 70.1, "PBEsol": 68.5, "LDA": 70.7, "HSE06": 69.1}], "agreement": {"margin": 2.0, "all methods": {"on_each_member's_sign": {"agree": 3, "disagree": 0}, "on_each_pair's_order": {"agree": 3, "disagree": 0}}, "r²SCAN against r²SCAN+rVV10": {"on_each_member's_sign": {"agree": 3, "disagree": 0}, "on_each_pair's_order": {"agree": 3, "disagree": 0}, "mean_difference": -2.57, "mean_absolute_difference_as_percent_of_the_mean_size": 3.8, "mean_absolute_difference_in_changes_between_members_as_percent_of_their_mean_size": 2.8}, "PBEsol against r²SCAN+rVV10": {"on_each_member's_sign": {"agree": 3, "disagree": 0}, "on_each_pair's_order": {"agree": 3, "disagree": 0}, "mean_difference": -2.87, "mean_absolute_difference_as_percent_of_the_mean_size": 4.3, "mean_absolute_difference_in_changes_between_members_as_percent_of_their_mean_size": 18.9}, "LDA against r²SCAN+rVV10": {"on_each_member's_sign": {"agree": 3, "disagree": 0}, "on_each_pair's_order": {"agree": 3, "disagree": 0}, "mean_difference": -1.2, "mean_absolute_difference_as_percent_of_the_mean_size": 1.8, "mean_absolute_difference_in_changes_between_members_as_percent_of_their_mean_size": 10.4}, "HSE06 against r²SCAN+rVV10": {"on_each_member's_sign": {"agree": 3, "disagree": 0}, "on_each_pair's_order": {"agree": 3, "disagree": 0}, "mean_difference": -3.57, "mean_absolute_difference_as_percent_of_the_mean_size": 5.3, "mean_absolute_difference_in_changes_between_members_as_percent_of_their_mean_size": 2.8}}}, {"quantity": "the polarisation that reverses by the layered hexagonal structure, in μC/cm²", "methods_and_checks": ["DFT, from structures that the learned potential PET-MAD proposed. Each semilocal functional has its own relaxations, and any other method is a single point on those of r²SCAN+rVV10. A film is a bulk cell, strained from its own composition's stress-free wurtzite phase. The nearest checks against measurements follow, for r²SCAN+rVV10. The polarisation, against the remanent one of AlScN, AlBN, AlYN, AlGdN, GaScN and ZnMgO films: 7% off on 15 values (mark 10%); the changes are 37% off; 6 of 6 go the right way. This met our marks."], "members": [{"member": "n = 0 (Al32Sc16N48)", "r²SCAN+rVV10": 110.5, "r²SCAN": 111.3, "PBEsol": 108.4, "LDA": 108.6}, {"member": "n = 4 (Al28Sc16Ga4N48)", "r²SCAN+rVV10": 111.5, "r²SCAN": 112.2, "PBEsol": 110.0, "LDA": 110.4}, {"member": "n = 8 (Al24Sc16Ga8N48)", "r²SCAN+rVV10": 112.7, "r²SCAN": 113.3, "PBEsol": 111.8, "LDA": 112.5}], "agreement": {"margin": 0.3, "all methods": {"on_each_member's_sign": {"agree": 3, "disagree": 0}, "on_each_pair's_order": {"agree": 3, "disagree": 0}}, "r²SCAN against r²SCAN+rVV10": {"on_each_member's_sign": {"agree": 3, "disagree": 0}, "on_each_pair's_order": {"agree": 3, "disagree": 0}, "mean_difference": 0.7, "mean_absolute_difference_as_percent_of_the_mean_size": 0.6, "mean_absolute_difference_in_changes_between_members_as_percent_of_their_mean_size": 9.1}, "PBEsol against r²SCAN+rVV10": {"on_each_member's_sign": {"agree": 3, "disagree": 0}, "on_each_pair's_order": {"agree": 3, "disagree": 0}, "mean_difference": -1.5, "mean_absolute_difference_as_percent_of_the_mean_size": 1.3, "mean_absolute_difference_in_changes_between_members_as_percent_of_their_mean_size": 54.5}, "LDA against r²SCAN+rVV10": {"on_each_member's_sign": {"agree": 3, "disagree": 0}, "on_each_pair's_order": {"agree": 3, "disagree": 0}, "mean_difference": -1.07, "mean_absolute_difference_as_percent_of_the_mean_size": 1.0, "mean_absolute_difference_in_changes_between_members_as_percent_of_their_mean_size": 77.3}}}]}